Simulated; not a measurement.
{"formula": "Ba7Bi3O2", "space_group": "I4/mmm", "property": "Bader charges", "method": {"name": "r²SCAN+rVV10, with Bader's analysis of the density", "program": "our DFT code", "known_error": "In our tests on over 100 crystals, our DFT code's and VASP's mean charges of an element differed by 0.01 e in the median, and by about 0.3 e at most, in perchlorates, where our DFT code's match a calculation with all the electrons."}, "notes": ["Sites are numbered by element in the order of the structure's list, and are given only where an element's atoms differ by 0.05 e or more.", "A Bader charge is not an oxidation state: in a salt it's usually smaller, and in an alloy it also counts how the atoms share the space.", "Our own script averages the atoms' charges, and gives any maximum of the density on a bond between two like atoms of a non-metal or metalloid to those atoms.", "Electrons between the atoms, as in an electride, count as an atom's unless the density has a maximum there.", "The values leave out spin–orbit coupling."], "values": {"mean_charges_e": {"Ba": 1.24, "Bi": -1.89, "O": -1.49}, "charges_of_unlike_sites_e": {"Ba1": 1.19, "Ba2": 1.29, "Ba3": 1.22}, "mean_basin_volumes_Å3": {"Ba": 29.5, "Bi": 59.2, "O": 16.6}}, "structure": {"cell": {"a": 5.355, "c": 29.121}, "sites": [["Ba", "2a", 0, 0, 0], ["Ba", "4e", 0, 0, 0.1997], ["Ba", "8g", 0, 0.5, 0.095], ["Bi", "2b", 0, 0, 0.5], ["Bi", "4e", 0, 0, 0.3209], ["O", "4e", 0, 0, 0.0936]], "relaxed_in": "r²SCAN+rVV10", "starting_structure": "a calculated one from the Alexandria database"}, "ground_state": {"method": "r²SCAN+rVV10", "program": "our DFT code", "energy_above_hull_meV_per_atom": 17, "magnetic_order": "none"}, "run_times": {"this_property": ["Our DFT code, r²SCAN+rVV10 single point with Bader charges (12 atoms, 243 k-points): 20 s on 16 vCPUs (Intel Xeon)."]}}